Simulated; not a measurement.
{"series": "Pb on Si in 4H-SiC", "what_changes": "the dopant's concentration, and with it the shape of its ordered array", "about": "These values are gathered from the members' own records, and the series may have further members that aren't given here. A pair of members is compared in the methods that have both. The methods disagree on it if two put it in opposite orders, each by more than any stated margin, and it's otherwise too close to tell if one is within that margin. Signs are counted likewise. A percentage is null where the mean size is within the margin. Agreement between methods doesn't show that they're right.", "quantities": [{"quantity": "free electrons for each dopant, with holes negative", "methods_and_checks": ["Plane-wave PAW calculations in VASP 6.6.1 (our patched build) of ordered supercells with the undoped lattice, on r²SCAN's structures (with rVV10 in a layered host), with no spin–orbit coupling. Our own script unfolds their bands onto the host's."], "members": [{"member": "1.56% of the Si sites (7.6×10²⁰ cm⁻³)", "note": "It takes the site Si 2b, beside 4 C (hexagonal). Another site or form lies close, and the other methods might prefer it.", "HSE06": 0.0, "r²SCAN": 0.0, "TASK": 0.0, "LAK": 0.0}, {"member": "2.78% of the Si sites (1.3×10²¹ cm⁻³)", "note": "It takes the site Si 2b, beside 4 C (hexagonal). Another site or form lies close, and the other methods might prefer it.", "HSE06": 0.0, "r²SCAN": 0.0, "TASK": 0.0, "LAK": 0.0}, {"member": "6.25% of the Si sites (3.0×10²¹ cm⁻³)", "note": "It takes the site Si 2b, beside 4 C (hexagonal). Another site or form lies close, and the other methods might prefer it. In HSE06, r²SCAN, TASK and LAK a band edge isn't well defined.", "HSE06": 0.0, "r²SCAN": 0.0, "TASK": 0.0, "LAK": 0.0}], "agreement": {"margin": 0.15, "all methods": {"on_each_member's_sign": {"agree": 0, "disagree": 0, "too_close_to_tell": 3}, "on_each_pair's_order": {"agree": 0, "disagree": 0, "too_close_to_tell": 3}}, "r²SCAN against HSE06": {"on_each_member's_sign": {"agree": 0, "disagree": 0, "too_close_to_tell": 3}, "on_each_pair's_order": {"agree": 0, "disagree": 0, "too_close_to_tell": 3}, "mean_difference": 0.0, "mean_absolute_difference_as_percent_of_the_mean_size": null, "mean_absolute_difference_in_changes_between_members_as_percent_of_their_mean_size": null}, "TASK against HSE06": {"on_each_member's_sign": {"agree": 0, "disagree": 0, "too_close_to_tell": 3}, "on_each_pair's_order": {"agree": 0, "disagree": 0, "too_close_to_tell": 3}, "mean_difference": 0.0, "mean_absolute_difference_as_percent_of_the_mean_size": null, "mean_absolute_difference_in_changes_between_members_as_percent_of_their_mean_size": null}, "LAK against HSE06": {"on_each_member's_sign": {"agree": 0, "disagree": 0, "too_close_to_tell": 3}, "on_each_pair's_order": {"agree": 0, "disagree": 0, "too_close_to_tell": 3}, "mean_difference": 0.0, "mean_absolute_difference_as_percent_of_the_mean_size": null, "mean_absolute_difference_in_changes_between_members_as_percent_of_their_mean_size": null}}}, {"quantity": "the gap between the cell's own filled and empty bands, at the undoped lattice, in eV", "methods_and_checks": ["Plane-wave PAW calculations in VASP 6.6.1 (our patched build) of ordered supercells with the undoped lattice, on r²SCAN's structures (with rVV10 in a layered host), with no spin–orbit coupling. Our own script unfolds their bands onto the host's. It's over the k-points that were run, and counts the dopant's own bands. It's negative where they overlap, and isn't given where the carriers are clearly free or a band is partly filled."], "members": [{"member": "1.56% of the Si sites (7.6×10²⁰ cm⁻³)", "note": "It takes the site Si 2b, beside 4 C (hexagonal). Another site or form lies close, and the other methods might prefer it.", "HSE06": 3.09, "r²SCAN": 2.562, "TASK": 2.913, "LAK": 2.949}, {"member": "2.78% of the Si sites (1.3×10²¹ cm⁻³)", "note": "It takes the site Si 2b, beside 4 C (hexagonal). Another site or form lies close, and the other methods might prefer it.", "HSE06": 3.055, "r²SCAN": 2.53, "TASK": 2.885, "LAK": 2.904}, {"member": "6.25% of the Si sites (3.0×10²¹ cm⁻³)", "note": "It takes the site Si 2b, beside 4 C (hexagonal). Another site or form lies close, and the other methods might prefer it. In HSE06, r²SCAN, TASK and LAK a band edge isn't well defined.", "HSE06": 2.655, "r²SCAN": 2.15, "TASK": 2.493, "LAK": 2.467}], "agreement": {"margin": 0.01, "all methods": {"on_each_member's_sign": {"agree": 3, "disagree": 0}, "on_each_pair's_order": {"agree": 3, "disagree": 0}}, "r²SCAN against HSE06": {"on_each_member's_sign": {"agree": 3, "disagree": 0}, "on_each_pair's_order": {"agree": 3, "disagree": 0}, "mean_difference": -0.519, "mean_absolute_difference_as_percent_of_the_mean_size": 17.7, "mean_absolute_difference_in_changes_between_members_as_percent_of_their_mean_size": 5.3}, "TASK against HSE06": {"on_each_member's_sign": {"agree": 3, "disagree": 0}, "on_each_pair's_order": {"agree": 3, "disagree": 0}, "mean_difference": -0.17, "mean_absolute_difference_as_percent_of_the_mean_size": 5.8, "mean_absolute_difference_in_changes_between_members_as_percent_of_their_mean_size": 3.4}, "LAK against HSE06": {"on_each_member's_sign": {"agree": 3, "disagree": 0}, "on_each_pair's_order": {"agree": 3, "disagree": 0}, "mean_difference": -0.16, "mean_absolute_difference_as_percent_of_the_mean_size": 5.5, "mean_absolute_difference_in_changes_between_members_as_percent_of_their_mean_size": 10.8}}}, {"quantity": "the change in the gap between the host's band edges, at the undoped lattice, in eV", "methods_and_checks": ["Plane-wave PAW calculations in VASP 6.6.1 (our patched build) of ordered supercells with the undoped lattice, on r²SCAN's structures (with rVV10 in a layered host), with no spin–orbit coupling. Our own script unfolds their bands onto the host's. None of these functionals has the carriers' dynamical screening, which narrows a real doped crystal's gap, and only the hybrid has part of their exchange. The gap's narrowing by carriers missed our check: for Si in β-Ga₂O₃ and Zn in GaAs, HSE06 gave only about 12% of that inferred from measurements, and the meta-GGAs about 5%. For 11 isovalent dopants in tetrahedral hosts and In₂O₃, HSE06's change of gap, with the lattice free, always had the measured sign, and a median error of 0.02 eV, or 18% (15 to 34% in the meta-GGAs). It missed our check on the differences between one host's dopants. The array's shape matters. For 147 dopants in two shapes of cell, scaled to one concentration, r²SCAN's change of gap differed by a median of 0.012 eV (28% of it), and for one in ten by over 0.04 eV, or more than its own size. The edges are the host's own, at Γ and at M, and each is the mean of any states that the dopant splits, at one k-point of the cell. Its own states, a split-off one or another valley may lie further into the gap."], "members": [{"member": "1.56% of the Si sites (7.6×10²⁰ cm⁻³)", "note": "It takes the site Si 2b, beside 4 C (hexagonal). Another site or form lies close, and the other methods might prefer it.", "HSE06": -0.017, "r²SCAN": -0.013, "TASK": -0.012, "LAK": -0.029}, {"member": "2.78% of the Si sites (1.3×10²¹ cm⁻³)", "note": "It takes the site Si 2b, beside 4 C (hexagonal). Another site or form lies close, and the other methods might prefer it.", "HSE06": -0.047, "r²SCAN": -0.041, "TASK": -0.042, "LAK": -0.073}, {"member": "6.25% of the Si sites (3.0×10²¹ cm⁻³)", "note": "It takes the site Si 2b, beside 4 C (hexagonal). Another site or form lies close, and the other methods might prefer it. In HSE06, r²SCAN, TASK and LAK a band edge isn't well defined."}], "agreement": {"margin": 0.01, "all methods": {"on_each_member's_sign": {"agree": 2, "disagree": 0}, "on_each_pair's_order": {"agree": 1, "disagree": 0}}, "r²SCAN against HSE06": {"on_each_member's_sign": {"agree": 2, "disagree": 0}, "on_each_pair's_order": {"agree": 1, "disagree": 0}, "mean_difference": 0.005, "mean_absolute_difference_as_percent_of_the_mean_size": 15.6, "mean_absolute_difference_in_changes_between_members_as_percent_of_their_mean_size": 6.7}, "TASK against HSE06": {"on_each_member's_sign": {"agree": 2, "disagree": 0}, "on_each_pair's_order": {"agree": 1, "disagree": 0}, "mean_difference": 0.005, "mean_absolute_difference_as_percent_of_the_mean_size": 15.6, "mean_absolute_difference_in_changes_between_members_as_percent_of_their_mean_size": 0.0}, "LAK against HSE06": {"on_each_member's_sign": {"agree": 2, "disagree": 0}, "on_each_pair's_order": {"agree": 1, "disagree": 0}, "mean_difference": -0.019, "mean_absolute_difference_as_percent_of_the_mean_size": 59.4, "mean_absolute_difference_in_changes_between_members_as_percent_of_their_mean_size": 46.7}}}, {"quantity": "the change in the gap once the lattice is free, in eV", "methods_and_checks": ["Plane-wave PAW calculations in VASP 6.6.1 (our patched build) of ordered supercells with the undoped lattice, on r²SCAN's structures (with rVV10 in a layered host), with no spin–orbit coupling. Our own script unfolds their bands onto the host's. None of these functionals has the carriers' dynamical screening, which narrows a real doped crystal's gap, and only the hybrid has part of their exchange. The gap's narrowing by carriers missed our check: for Si in β-Ga₂O₃ and Zn in GaAs, HSE06 gave only about 12% of that inferred from measurements, and the meta-GGAs about 5%. For 11 isovalent dopants in tetrahedral hosts and In₂O₃, HSE06's change of gap, with the lattice free, always had the measured sign, and a median error of 0.02 eV, or 18% (15 to 34% in the meta-GGAs). It missed our check on the differences between one host's dopants. The array's shape matters. For 147 dopants in two shapes of cell, scaled to one concentration, r²SCAN's change of gap differed by a median of 0.012 eV (28% of it), and for one in ten by over 0.04 eV, or more than its own size. The edges are the host's own, at Γ and at M, and each is the mean of any states that the dopant splits, at one k-point of the cell. Its own states, a split-off one or another valley may lie further into the gap. To that is added the undoped host's change of gap, in r²SCAN, under the strain that would free the doped cell."], "members": [{"member": "1.56% of the Si sites (7.6×10²⁰ cm⁻³)", "note": "It takes the site Si 2b, beside 4 C (hexagonal). Another site or form lies close, and the other methods might prefer it.", "HSE06": -0.021, "r²SCAN": -0.018, "TASK": -0.016, "LAK": -0.033}, {"member": "2.78% of the Si sites (1.3×10²¹ cm⁻³)", "note": "It takes the site Si 2b, beside 4 C (hexagonal). Another site or form lies close, and the other methods might prefer it.", "HSE06": -0.055, "r²SCAN": -0.049, "TASK": -0.05, "LAK": -0.082}, {"member": "6.25% of the Si sites (3.0×10²¹ cm⁻³)", "note": "It takes the site Si 2b, beside 4 C (hexagonal). Another site or form lies close, and the other methods might prefer it. In HSE06, r²SCAN, TASK and LAK a band edge isn't well defined."}], "agreement": {"margin": 0.01, "all methods": {"on_each_member's_sign": {"agree": 2, "disagree": 0}, "on_each_pair's_order": {"agree": 1, "disagree": 0}}, "r²SCAN against HSE06": {"on_each_member's_sign": {"agree": 2, "disagree": 0}, "on_each_pair's_order": {"agree": 1, "disagree": 0}, "mean_difference": 0.0045, "mean_absolute_difference_as_percent_of_the_mean_size": 11.8, "mean_absolute_difference_in_changes_between_members_as_percent_of_their_mean_size": 8.8}, "TASK against HSE06": {"on_each_member's_sign": {"agree": 2, "disagree": 0}, "on_each_pair's_order": {"agree": 1, "disagree": 0}, "mean_difference": 0.005, "mean_absolute_difference_as_percent_of_the_mean_size": 13.2, "mean_absolute_difference_in_changes_between_members_as_percent_of_their_mean_size": 0.0}, "LAK against HSE06": {"on_each_member's_sign": {"agree": 2, "disagree": 0}, "on_each_pair's_order": {"agree": 1, "disagree": 0}, "mean_difference": -0.0195, "mean_absolute_difference_as_percent_of_the_mean_size": 51.3, "mean_absolute_difference_in_changes_between_members_as_percent_of_their_mean_size": 44.1}}}, {"quantity": "the lattice's mean linear strain over the dopants' density, in Å³", "methods_and_checks": ["r²SCAN in VASP 6.6.1 (our patched build): the stress of an ordered supercell, relaxed at the undoped lattice, over the host's stiffness. Against measured lattices, for 17 dopants in Si, Ge, diamond, GaAs, GaSb and two oxides, the median error in the strain over the dopants' density was 0.25 Å³, or 9%, with every sign right, which passed our check. In those oxides, Nb's in SrTiO₃ was 1% too large, and Sn's in In₂O₃ 37% too small. It has no layered host."], "members": [{"member": "1.56% of the Si sites (7.6×10²⁰ cm⁻³)", "note": "It takes the site Si 2b, beside 4 C (hexagonal). Another site or form lies close, and the other methods might prefer it.", "r²SCAN": 4.19}, {"member": "2.78% of the Si sites (1.3×10²¹ cm⁻³)", "note": "It takes the site Si 2b, beside 4 C (hexagonal). Another site or form lies close, and the other methods might prefer it.", "r²SCAN": 4.26}, {"member": "6.25% of the Si sites (3.0×10²¹ cm⁻³)", "note": "It takes the site Si 2b, beside 4 C (hexagonal). Another site or form lies close, and the other methods might prefer it. In HSE06, r²SCAN, TASK and LAK a band edge isn't well defined.", "r²SCAN": 4.44}]}]}